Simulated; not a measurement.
{"formula": "ZnAlF5·2H2O", "space_group": "Imma", "property": "lattice thermal conductivity", "of": {"temperature_K": 300}, "method": {"name": "the phonons' Boltzmann equation with three-phonon, four-phonon and isotope scattering, and wave-like tunnelling between branches, on forces from r²SCAN", "program": "The DFT code, phono3py 4.13 and FourPhonon 1.3, with our own scripts for the force constants", "known_error": "In our tests near 300 K, some in PBEsol, crystals that were too anharmonic for this method or had imaginary modes came out at 0.3 to 4 times the measured value."}, "notes": ["The crystal is taken as perfectly ordered, and any mixing of its elements on one kind of site, as in a solid solution, would usually lower the conductivity, and greatly if their masses differ widely.", "An element's sites are numbered in the order in which the structure lists them.", "Wavevectors q are in the reciprocal axes of the conventional cell. After ≡ comes the shortest equivalent one.", "The remaining notes are on the crystal's structure and ground state.", "The gap in r²SCAN is typically 20 to 30% too narrow, by our tests."], "caution": "Some of these results are doubtful; see the notes after them.", "values": {"conductivity_W_per_m_K": null}, "structure": {"cell": {"a": 7.183, "b": 10.399, "c": 6.44}, "sites": [["Zn", "4a", 0, 0, 0], ["Al", "4c", 0.25, 0.25, 0.25], ["O", "8h", 0, 0.0687, 0.7067], ["H", "16j", 0.1082, 0.0905, 0.6231], ["F", "4e", 0, 0.25, 0.3131], ["F", "16j", 0.2131, 0.1277, 0.0571]], "relaxed_in": "r²SCAN", "starting_structure": "a calculated one from the Materials Project"}, "ground_state": {"method": "r²SCAN", "program": "dft", "energy_above_hull_meV_per_atom": 0, "magnetic_order": "none"}, "notes_on_the_results": {"notes": ["The conductivity isn't settled, since the calculation gives its phonons a mean width of 85.7% of their frequencies, counting none as over 100%, which is too wide for the method, whose limit is 8%. That width may be the method's error, since the crystal has stiff bonds, with phonons up to 3665 cm⁻¹, and where such bonds swing, as in a molecular ion, this method can overstate four-phonon scattering. Without four-phonon scattering, whose calculated rates are unsure once they are so high, the mean width would be 5.4%. The fitted force constants give no imaginary phonon.", "The solution itself came to 1.11 W/(m K), as a mean over directions. That and the figures below may be far off, and count as no values. In our tests, crystals that were too anharmonic mostly came out at 0.4 to 0.9 times their measured conductivities, but CuI at 4 times. The force constants were fitted to the forces in 54 randomly displaced supercells, with Born charges found by perturbation theory with r²SCAN.", "By direction, the solution came to 1.75 W/(m K) along a, 0.51 along b and 1.07 along c. These values by direction aren't settled, since the mesh of phonons is too coarse for them.", "The heat capacity is 2.94 MJ/(m³ K). In displacements as large as classical thermal motion's, the cubic forces are 19% of the harmonic ones. The strongest bonds set that figure, which says little of a loosely held atom. Over all the modes, most of which carry little heat, the phonons' widths are on average 85.7% of their frequencies, and would be 5.4% without four-phonon scattering. Four-phonon collisions make 84% of the scattering of those that carry the heat.", "Half of the heat is carried by phonons below 48 cm⁻¹, and nine tenths below 231, in a spectrum that reaches 3665 and whose widest gap runs from 1713 to 3562. Half is carried by free paths of over 1.5 nm, in modes that hold 0.09% of the heat capacity. Half is carried by phonons that are faster than 3.5 km/s, and half by those that live longer than 0.83 ps. These medians follow whichever modes still carry the heat, so more scattering can raise them.", "By frequency, in steps of 50 cm⁻¹ from zero, the shares of the heat are 62, 7, 5, 9, 11 and 1%, with 4% above 300. By branch, counted from the lowest at each wavevector, the first 6 carry 8, 56, 2, 2, 1 and 1%, and the other 72 together 30%.", "These are the 8 modes with the largest shares of the heat on this mesh of 210 wavevectors, each with its number of equivalent wavevectors, its frequency, speed and lifetime, and their joint share: branch 2 at q = (1/5, 0, 0), ×2, 35 cm⁻¹, 3.5 km/s, 3.2 ps, 15.0%; branch 2 at q = (0, 1/3, 0), ×2, 41 cm⁻¹, 3.8 km/s, 1.9 ps, 12.4%; branch 2 at q = (0, 0, 1/7), ×2, 27 cm⁻¹, 3.7 km/s, 3.3 ps, 11.7%; branch 2 at q = (0, 1/3, 1/7), ×4, 49 cm⁻¹, 3.5 km/s, 1.4 ps, 11.5%; branch 1 at q = (1/5, 0, 1/7), ×4, 38 cm⁻¹, 3.0 km/s, 0.42 ps, 2.3%; branch 2 at q = (1/5, 0, 1/7), ×4, 43 cm⁻¹, 3.2 km/s, 0.28 ps, 1.7%; branch 2 at q = (1/5, 1/3, 0), ×4, 48 cm⁻¹, 3.0 km/s, 0.28 ps, 1.6%; branch 1 at q = (1/5, 0, 0), ×2, 34 cm⁻¹, 3.6 km/s, 0.34 ps, 1.6%. The modes nearest Γ also stand for the longer waves that the mesh misses, so their shares, and those of the lowest frequencies, depend on the mesh. The four-phonon rates are sampled at random, so the lifetime and share of a mode that is scattered mostly that way can be far off.", "It would be 170% higher without four-phonon scattering, the same with one isotope of each element, and the same by relaxation times. The rise without four-phonon scattering is more than those collisions' share suggests, partly since it rests on modes with little other scattering, which are sampled coarsely. Tunnelling between modes gives 92% of it, or 1.0 W/(m K), which is left out of the shares of the heat above. In grains of 100 nm, whose walls scatter every phonon, it is 1.10 W/(m K), or 99% as much. That includes 1.0 W/(m K) of tunnelling, which was calculated again with the walls' scattering added to the modes' widths. Of the heat in those grains, tunnelling aside, half is carried below 48 cm⁻¹ and nine tenths below 233, and the lowest three branches carry 64%. Tunnelling isn't calculated again for the mean values without four-phonon scattering and with one isotope of each element, but is held at 1.0 W/(m K).", "By the fitted force constants, the lowest optical mode at Γ is 87 cm⁻¹, moving the atoms mostly along b, with 77% of its kinetic energy on O and 16% on Zn; and the lowest mode of the waves that double the cell, at the zone-boundary point q = (0, 0, 1) ≡ (0, 1, 0), is 45 cm⁻¹, with 42% of its kinetic energy on F (42% on F2), 40% on Zn and 15% on O. A mode can be low because its atoms are heavy, so these shares needn't show which atom is held most loosely.", "At 300 K its phonons are strongly damped. Heat then also shifts their frequencies, which is left out, and can change the value by a third or more. The widths and the four-phonon share may be too high, and the conductivity too low, since the crystal has stiff bonds, with phonons up to 3665 cm⁻¹, and where such bonds swing, as in a molecular ion, this method can overstate four-phonon scattering. Hydrogen's zero-point motion is large, and its effect on the force constants is left out. In our test, r²SCAN gave LiH 1.5 times its measured conductivity, and NaH 3 times a pressed pellet's.", "A separate calculation of its harmonic spectrum, by frozen waves, found no imaginary mode at its own wavevectors."]}, "run_times": {"this_property": ["Drawing of randomly displaced supercells: 3 s on 4 vCPUs (AMD EPYC).", "r²SCAN single point, 54 runs: from 7 s (78 atoms, 2×2×2 k-mesh) to 18 s (130 atoms, 2×2×2 k-mesh) on 16 vCPUs (AMD EPYC), summing to 9.6 min.", "r²SCAN single point, 4 runs: from 13 s to 16 s (both of those: 78 atoms, 4 k-points) on 4 vCPUs (AMD EPYC), summing to 59 s.", "r²SCAN DFPT permittivity and Born charges with their ground state (26 atoms, 48 k-points, further k-points of its own for the field's response): 13 s on 16 vCPUs (AMD EPYC).", "phono3py and FourPhonon, phonon Boltzmann transport with three-phonon scattering and randomly sampled four-phonon processes, after a fit of force constants to given forces (26 atoms, 210 three-phonon q-points): 4.2 min on 16 vCPUs (AMD EPYC).", "Together these used 3.8 vCPU-hours."]}}